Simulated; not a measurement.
{"series": "Capture at the levels of S_O–Zr_Ga in β-Ga₂O₃", "what_changes": "the charge", "about": "These values are gathered from the members' own records, and the series may have further members that aren't given here. A pair of members is compared in the methods that have both. The methods disagree on it if two put it in opposite orders, each by more than any stated margin, and it's otherwise too close to tell if one is within that margin. Signs are counted likewise. A percentage is null where the mean size is within the margin. Agreement between methods doesn't show that they're right.", "quantities": [{"quantity": "the level above the valence band, in eV", "methods_and_checks": ["DFT, in supercells of 120 to 224 sites, with the screened hybrid HSE06, r²SCAN with 1/ε∞ of exact exchange (DD-r²SCAN), the middle-range hybrid HISS and plain r²SCAN. Each has its own band edges and its own curves, along the line between the two charges' minima. A small v is a vacancy. HSE06's levels passed their lab check, missing 55 measured ones, mostly in Si, Ge and GaN, by 0.13 eV on average (10% of the gap), while HISS's and r²SCAN's failed it. HSE06's differences within a host missed by 0.14 eV, nearly their own mean size, its only three in oxides were about 0.4 eV too shallow, and no gate oxide or silicon nitride was checked."], "members": [{"member": "(+3/+2)", "note": "It lies on site 1 of O's 3 kinds (3 Ga at a mean 1.91 Å in the crystal) and site 2 of Ga's 2 kinds (6 O at a mean 2.00 Å in the crystal). +2 is never the stable charge. Its own record has further notes.", "HSE06": 1.84, "DD-r²SCAN": 2.45, "HISS": 2.58, "r²SCAN": 0.72}, {"member": "(+2/+1)", "note": "It lies on site 1 of O's 3 kinds (3 Ga at a mean 1.91 Å in the crystal) and site 2 of Ga's 2 kinds (6 O at a mean 2.00 Å in the crystal). +2 is never the stable charge. Its own record has further notes.", "HSE06": 0.77, "DD-r²SCAN": 1.4, "HISS": 1.24, "r²SCAN": 0.06}], "agreement": {"margin": 0.03, "all methods": {"on_each_member's_sign": {"disagree": 0}, "on_each_pair's_order": {"disagree": 0}}, "DD-r²SCAN against HSE06": {"on_each_member's_sign": {"disagree": 0}, "on_each_pair's_order": {"disagree": 0}, "mean_difference": 0.62, "mean_absolute_difference_as_percent_of_the_mean_size": 47.5, "mean_absolute_difference_in_changes_between_members_as_percent_of_their_mean_size": 1.9}, "HISS against HSE06": {"on_each_member's_sign": {"disagree": 0}, "on_each_pair's_order": {"disagree": 0}, "mean_difference": 0.605, "mean_absolute_difference_as_percent_of_the_mean_size": 46.4, "mean_absolute_difference_in_changes_between_members_as_percent_of_their_mean_size": 25.2}, "r²SCAN against HSE06": {"on_each_member's_sign": {"disagree": 0}, "on_each_pair's_order": {"disagree": 0}, "mean_difference": -0.915, "mean_absolute_difference_as_percent_of_the_mean_size": 70.1, "mean_absolute_difference_in_changes_between_members_as_percent_of_their_mean_size": 38.3}}}, {"quantity": "the mean of the two charges' relaxation energies, in eV", "methods_and_checks": ["DFT, in supercells of 120 to 224 sites, with the screened hybrid HSE06, r²SCAN with 1/ε∞ of exact exchange (DD-r²SCAN), the middle-range hybrid HISS and plain r²SCAN. Each has its own band edges and its own curves, along the line between the two charges' minima. A small v is a vacancy. These missed their lab check: 20 in HSE06, mostly in GaN, were too large by 0.17 eV on average (53% of their mean), as an offset and not a factor, though changes within a host were good to 28%."], "members": [{"member": "(+3/+2)", "note": "It lies on site 1 of O's 3 kinds (3 Ga at a mean 1.91 Å in the crystal) and site 2 of Ga's 2 kinds (6 O at a mean 2.00 Å in the crystal). +2 is never the stable charge. Its own record has further notes. HSE06's and r²SCAN's rest on an extended curve. In r²SCAN the relaxation energy of S_O–Zr_Ga(+3) is from a calculated point that the curves leave out, where the carrier has partly spread.", "HSE06": 2.56, "DD-r²SCAN": 2.73, "HISS": 2.87}, {"member": "(+2/+1)", "note": "It lies on site 1 of O's 3 kinds (3 Ga at a mean 1.91 Å in the crystal) and site 2 of Ga's 2 kinds (6 O at a mean 2.00 Å in the crystal). +2 is never the stable charge. Its own record has further notes. r²SCAN's rests on an extended curve.", "HSE06": 1.17, "DD-r²SCAN": 1.27, "HISS": 1.3, "r²SCAN": 0.94}]}, {"quantity": "the classical barrier to capturing an electron, in eV, where the level is in the gap and the curves give one under 2.5", "methods_and_checks": ["DFT, in supercells of 120 to 224 sites, with the screened hybrid HSE06, r²SCAN with 1/ε∞ of exact exchange (DD-r²SCAN), the middle-range hybrid HISS and plain r²SCAN. Each has its own band edges and its own curves, along the line between the two charges' minima. A small v is a vacancy. These missed their lab check: half of 16 in HSE06 were 0.12 to 2.3 eV where the measured activation energy is under 0.09, so a high one doesn't show that the real capture is slow."], "members": [{"member": "(+3/+2)", "note": "It lies on site 1 of O's 3 kinds (3 Ga at a mean 1.91 Å in the crystal) and site 2 of Ga's 2 kinds (6 O at a mean 2.00 Å in the crystal). +2 is never the stable charge. Its own record has further notes. HSE06's, DD-r²SCAN's, HISS's and r²SCAN's rest on an extended curve.", "HSE06": 0.0, "HISS": 0.04, "r²SCAN": 0.0}, {"member": "(+2/+1)", "note": "It lies on site 1 of O's 3 kinds (3 Ga at a mean 1.91 Å in the crystal) and site 2 of Ga's 2 kinds (6 O at a mean 2.00 Å in the crystal). +2 is never the stable charge. Its own record has further notes. DD-r²SCAN's and HISS's rest on an extended curve."}]}, {"quantity": "the classical barrier to capturing a hole, in eV, where the level is in the gap and the curves give one under 2.5", "methods_and_checks": ["DFT, in supercells of 120 to 224 sites, with the screened hybrid HSE06, r²SCAN with 1/ε∞ of exact exchange (DD-r²SCAN), the middle-range hybrid HISS and plain r²SCAN. Each has its own band edges and its own curves, along the line between the two charges' minima. A small v is a vacancy. These missed their lab check: half of 16 in HSE06 were 0.12 to 2.3 eV where the measured activation energy is under 0.09, so a high one doesn't show that the real capture is slow."], "members": [{"member": "(+3/+2)", "note": "It lies on site 1 of O's 3 kinds (3 Ga at a mean 1.91 Å in the crystal) and site 2 of Ga's 2 kinds (6 O at a mean 2.00 Å in the crystal). +2 is never the stable charge. Its own record has further notes.", "DD-r²SCAN": 0.05, "HISS": 0.06}, {"member": "(+2/+1)", "note": "It lies on site 1 of O's 3 kinds (3 Ga at a mean 1.91 Å in the crystal) and site 2 of Ga's 2 kinds (6 O at a mean 2.00 Å in the crystal). +2 is never the stable charge. Its own record has further notes. r²SCAN's rests on an extended curve.", "HSE06": 0.01, "DD-r²SCAN": 0.05, "HISS": 0.01}]}]}